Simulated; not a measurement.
{"formula": "InAsS3", "space_group": "Cmc2_1", "property": "Raman spectrum", "method": {"name": "harmonic modes at Γ, from force constants by displacements in r²SCAN+rVV10, and Born charges and Raman tensors by perturbation theory in r²SCAN, with Placzek's formula for a powder's areas at 532 nm and 300 K, off resonance", "program": "The DFT code, with our own scripts for the modes, their symmetries and their areas", "known_error": "In our tests on 40 insulators, half of 110 measured Raman lines were met within 1.4%, and nine in ten within 7%; the line of largest area was the one that is measured strongest in 8 of 10 crystals (whose spectra we took from memory), and no efficiency was set against a measured one."}, "notes": ["Strongest means of largest area. Widths aren't calculated, and a narrow line may stand taller.", "Only a few kinds of bond are examined in naming a mode's motion, so it may also stretch others.", "Wavevectors q are in the reciprocal axes of the conventional cell. After ≡ comes the shortest equivalent one.", "The remaining notes are on the crystal's structure and ground state.", "The gap in r²SCAN+rVV10 is typically 20 to 30% too narrow, by our tests."], "caution": "Some of these results are doubtful; see the notes after them.", "structure": {"cell": {"a": 3.692, "b": 18.704, "c": 6.313}, "sites": [["In", "4a", 0, 0.164, 0], ["As", "4a", 0, 0.3546, 0.001], ["S", "4a", 0, 0.0803, 0.3419], ["S", "4a", 0, 0.2505, 0.6501], ["S", "4a", 0, 0.4137, 0.3225]], "relaxed_in": "r²SCAN+rVV10", "starting_structure": "a calculated one from the Alexandria database"}, "values": {"lines_allowed_by_symmetry": 27, "strongest_line_cm-1": 147, "strongest_line_percent_of_area": 17, "strongest_line_efficiency_1e-9_per_cm_per_sr": 5200, "total_efficiency_1e-9_per_cm_per_sr": 30000, "lines": [{"frequency_cm-1": 16, "symmetry": "A2", "area_percent_of_strongest": null, "kinetic_energy_and_motion": "As 62%, In 25%"}, {"frequency_cm-1": 56, "symmetry": "B2", "area_percent_of_strongest": 9, "kinetic_energy_and_motion": "In 55%, As 25%, S 19%"}, {"frequency_cm-1": 73, "symmetry": "B1", "area_percent_of_strongest": 98, "kinetic_energy_and_motion": "As 69%, In 16%, S 15%"}, {"frequency_cm-1": 76, "symmetry": "A1", "area_percent_of_strongest": 29, "kinetic_energy_and_motion": "In 46%, As 42%"}, {"frequency_cm-1": 87, "symmetry": "A2", "area_percent_of_strongest": 11, "kinetic_energy_and_motion": "In 57%, As 34%"}, {"frequency_cm-1": 98, "symmetry": "B2", "area_percent_of_strongest": 5, "kinetic_energy_and_motion": "As 48%, In 38%"}, {"frequency_cm-1": 122, "symmetry": "A1", "area_percent_of_strongest": 27, "kinetic_energy_and_motion": "In 43%, S 36%, As 21%"}, {"frequency_cm-1": 126, "symmetry": "A1", "area_percent_of_strongest": 70, "kinetic_energy_and_motion": "In 42%, S 32%, As 26%"}, {"frequency_cm-1": 139, "symmetry": "B1", "area_percent_of_strongest": 24, "kinetic_energy_and_motion": "S 72%, In 28%"}, {"frequency_cm-1": 147, "symmetry": "A2", "area_percent_of_strongest": 100, "kinetic_energy_and_motion": "S 97%; stretches As–S"}, {"frequency_cm-1": 150, "symmetry": "B2", "area_percent_of_strongest": 2, "kinetic_energy_and_motion": "In 36%, As 32%, S 32%"}, {"frequency_cm-1": 176, "symmetry": "A1", "area_percent_of_strongest": 52, "kinetic_energy_and_motion": "S 85%"}, {"frequency_cm-1": 188, "symmetry": "B2", "area_percent_of_strongest": 8, "kinetic_energy_and_motion": "S 87%"}, {"frequency_cm-1": 191, "symmetry": "A1", "area_percent_of_strongest": 18, "kinetic_energy_and_motion": "S 85%"}, {"frequency_cm-1": 210, "symmetry": "A2", "area_percent_of_strongest": "<1", "kinetic_energy_and_motion": "S 94%"}, {"frequency_cm-1": 212, "symmetry": "B1", "area_percent_of_strongest": 6, "kinetic_energy_and_motion": "S 92%"}, {"frequency_cm-1": 214, "symmetry": "B2", "area_percent_of_strongest": 10, "kinetic_energy_and_motion": "S 91%"}, {"frequency_cm-1": 225, "symmetry": "A1", "area_percent_of_strongest": 10, "kinetic_energy_and_motion": "S 85%"}, {"frequency_cm-1": 238, "symmetry": "B1", "area_percent_of_strongest": 3, "kinetic_energy_and_motion": "S 87%"}, {"frequency_cm-1": 250, "symmetry": "A2", "area_percent_of_strongest": 1, "kinetic_energy_and_motion": "S 87%"}, {"frequency_cm-1": 272, "symmetry": "B2", "area_percent_of_strongest": 3, "kinetic_energy_and_motion": "S 87%"}, {"frequency_cm-1": 275, "symmetry": "A1", "area_percent_of_strongest": 18, "kinetic_energy_and_motion": "S 94%"}, {"frequency_cm-1": 292, "symmetry": "A1", "area_percent_of_strongest": 7, "kinetic_energy_and_motion": "S 67%, As 31%; stretches As–S"}, {"frequency_cm-1": 301, "symmetry": "B2", "area_percent_of_strongest": 12, "kinetic_energy_and_motion": "S 77%, As 20%; stretches As–S"}, {"frequency_cm-1": 308, "symmetry": "B2", "area_percent_of_strongest": 4, "kinetic_energy_and_motion": "S 85%"}, {"frequency_cm-1": 334, "symmetry": "B2", "area_percent_of_strongest": 10, "kinetic_energy_and_motion": "S 74%, As 23%; stretches As–S"}, {"frequency_cm-1": 344, "symmetry": "A1", "area_percent_of_strongest": 43, "kinetic_energy_and_motion": "S 69%, As 25%; stretches As–S"}], "optical_modes_by_where_symmetry_allows_them": {"Raman": "5A2", "Raman and infrared": "9A1 + 4B1 + 9B2"}, "mean_electronic_permittivity": 9.15}, "ground_state": {"method": "r²SCAN+rVV10", "program": "dft", "energy_above_hull_meV_per_atom": 40, "magnetic_order": "none"}, "notes_on_the_results": {"notes": ["Its lines under 50 cm⁻¹ aren't counted among the strongest, in the shares or in the efficiencies. They lie close to the laser's own line, and their areas go nearly as the inverse square of an unsure frequency. As calculated, and in percent of the strongest line above 50 cm⁻¹, the area is 1708 at 16 cm⁻¹.", "The line at 73 cm⁻¹ is 98% as strong as the strongest, so a small error could make them change places.", "In the vibration at 147 cm⁻¹, with the largest move of an atom taken as 0.1 Å, the first-order changes of length include −0.08 to +0.08 Å for As–S (2.31 to 2.43 Å long, and changing most at 2.43) and −0.05 to +0.05 Å for In–S (2.60 to 2.74 Å long, and changing most at 2.62).", "For the three strongest lines above 50 cm⁻¹, the sites with at least 15% of the kinetic energy are: S1 (71%) and S2 (21%) in the A2 line at 147 cm⁻¹; As (69%) and In (16%) in the B1 line at 73 cm⁻¹; In (42%), As (26%) and S1 (20%) in the A1 line at 126 cm⁻¹. An element's sites are numbered in the structure's order.", "With a least direct gap of only 1.67 eV in r²SCAN+rVV10, the Raman strengths are rough, and in our test a gap of 1.2 eV gave ZnO the wrong strongest line. They grow fast as a gap narrows, so any error in the gap shows in them, and a laser of 2.33 eV that is near the real gap, or above it, gives other strengths, by resonance.", "The lowest frequency is too near zero to tell whether the crystal would distort, since for such a vibration a real one under 20 cm⁻¹ can't be told from an imaginary one.", "Polar modes are given at their transverse frequencies, with only the Raman area that is scattered within about 15 cm⁻¹ of those. Their longitudinal and oblique waves scatter at other frequencies, up to 357 cm⁻¹, and are left out of the lines, the total and the shares.", "Its harmonic spectrum, by frozen waves, has a mode of 14i cm⁻¹ at the zone-boundary point q = (1, 0, 0) ≡ (0, 1, 0), so the crystal may distort at 0 K, and all of this is for the undistorted structure."]}, "run_times": {"this_property": ["r²SCAN+rVV10 finite-difference Γ-point phonons with their ground state (10 atoms, 60 k-points): 55 s on 16 vCPUs (AMD EPYC).", "r²SCAN DFPT permittivity and Born charges with their ground state (10 atoms, 60 k-points, further k-points of its own for the field's response): 28 s on 16 vCPUs (AMD EPYC).", "r²SCAN DFPT Raman tensors and χ⁽²⁾ with their ground state (10 atoms, 48 k-points, 384-point k-mesh for the density and further k-points of its own for the field's response): 2.6 min on 16 vCPUs (AMD EPYC).", "Together these used 64 vCPU-minutes."]}}